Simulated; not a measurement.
{"formula": "LiGdNiSn", "space_group": "F-43m", "property": "effective masses", "method": {"name": "r²SCAN without spin–orbit coupling or phonons, as the bare bands' conductivity masses, averaged over each edge's carriers at 300 K", "program": "The DFT code and BoltzTraP2 26.3.1", "known_error": "We have no test on magnets, whose masses depend strongly on the functional."}, "notes": ["The distance to the next band is the least at one k-point, among the states within 0.1 eV of the edge.", "The masses are averaged over magnetic domains.", "The moments are held in their order, which a real crystal may have lost at 300 K. Another order, even of nearly the same energy, can halve or double a heavy mass.", "The remaining notes are on the crystal's structure and ground state.", "In an intermetallic compound, boride, carbide or silicide of a transition metal, the gap in r²SCAN can be too wide as well as too narrow.", "r²SCAN can choose the wrong magnetic order, or give one to a crystal that really has none."], "structure": {"cell": {"a": 6.564}, "sites": [["Li", "4a", 0, 0, 0], ["Gd", "4c", 0.25, 0.25, 0.25], ["Ni", "4b", 0.5, 0.5, 0.5], ["Sn", "4d", 0.75, 0.75, 0.75]], "relaxed_in": "r²SCAN", "starting_structure": "a calculated one from the Open Quantum Materials Database"}, "values": {"electron_mass_mₑ": 0.79, "electron_density_of_states_mass_mₑ": 4.2, "effective_density_of_conduction_states_at_300_K_per_cm3": 2.2e+20, "distance_to_the_next_conduction_band_of_its_spin_eV": 0.8, "hole_mass_mₑ": 0.38, "hole_density_of_states_mass_mₑ": 1.6, "effective_density_of_valence_states_at_300_K_per_cm3": 5.3e+19, "distance_to_the_next_valence_band_of_its_spin_eV": 0.13}, "ground_state": {"method": "r²SCAN", "program": "dft", "energy_above_hull_meV_per_atom": 0, "magnetic_order": "antiferromagnetic"}, "notes_on_the_results": {"notes": ["The magnetic cell is twice as large as the crystal's primitive cell. That folds the bands, so the next band can be the same one, brought from another wavevector."]}, "run_times": {"this_property": ["r²SCAN single point with band energies, 2 runs (8 atoms, 256 k-points, spin-polarised): 18 s (bands at 2 k-points) and 27 s (bands at 48 k-points) on 4 vCPUs (Intel Xeon).", "r²SCAN single point with band energies, 5 runs (8 atoms, 256 k-points, spin-polarised): from 20 s (bands at 233 k-points) to 47 s (bands at 320 k-points) on 16 vCPUs (Intel Xeon), summing to 2.6 min.", "BoltzTraP2, band interpolation and Boltzmann transport (8 atoms, 12 bands, 761 irreducible k-points): 37 s on 4 vCPUs (AMD EPYC).", "Together these used 48 vCPU-minutes."]}}